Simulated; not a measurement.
{"formula": "Sc10As3P3", "space_group": "P-62m", "property": "relaxed structure and formation energy", "method": {"name": "r²SCAN", "program": "dft", "known_error": "On compounds other than oxides and halides in our tests, it missed measured formation enthalpies by 0.06 eV per atom and volumes by 1.6% on average. Its competing phases and elements may have used any of our builds. Put on one zero, their energies agreed within 0.13 meV per atom in nine of ten, but about one magnetic run in fifty ended in another state."}, "notes": ["A learned potential took the relaxation's first steps, and DFT finished it. No distortion of lower symmetry was looked for, except any that an order of spins or orbitals brings, so the crystal may be unstable against one.", "The hull is built from a list of measured and predicted phases of these elements, in the same method. Most of those were relaxed by a learned potential and then loosely by DFT, which in a few left the potential's cell as it was.", "In our tests the cohesive energies of 22 transition metals missed by 0.4 eV per atom on average, and a compound carries its elements' errors in proportion.", "The states at the Fermi level are averaged over about 0.1 eV.", "A label such as Sc1 counts that element's sites, in the structure's order.", "The formation energy is relative to hcp Sc (ferromagnetic in r²SCAN, unlike the real metal; the moments lower that metal by about 40 meV per Sc atom), black As (not its usual form) and black P (measured enthalpies usually start from red P or else from white P, which lies higher).", "Our list of phases has no other structure of this formula, so none was compared."], "caution": "Some of these results are doubtful; see the notes after them.", "structure": {"cell": {"a": 7.829, "c": 5.628}, "sites": [["Sc", "3f", 0.2504, 0, 0], ["Sc", "3g", 0.7493, 0, 0.5], ["Sc", "4h", "1/3", "2/3", 0.2545], ["As", "3f", 0.614, 0, 0], ["P", "3g", 0.3823, 0, 0.5]], "relaxed_in": "r²SCAN", "before_relaxation": {"source": "a calculated one from the Alexandria database", "space_group": "P-62m", "cell": {"a": 7.832, "c": 5.644}, "sites": [["Sc", "3f", 0.2498, 0, 0], ["Sc", "3g", 0.7495, 0, 0.5], ["Sc", "4h", "1/3", "2/3", 0.2548], ["As", "3f", 0.6123, 0, 0], ["P", "3g", 0.384, 0, 0.5]]}}, "values": {"formation_energy_eV_per_atom": -1.268, "energy_above_hull_meV_per_atom": 22, "cohesive_energy_eV_per_atom": 4.96, "band_gap_eV": 0.0, "states_at_fermi_level_per_eV_per_atom": 0.67, "unenhanced_sommerfeld_coefficient_mJ_per_K2_per_mol_of_atoms": 1.57, "density_g_per_cm3": 4.26, "volume_Å3_per_atom": 18.67, "magnetic_order": "antiferromagnetic", "kind_of_order_is_decided_in_this_method": false, "net_moment_μB_per_formula_unit": 0.0, "dimensions_of_bonding": 3, "is_polar": false, "nearest_neighbours_Å": {"Sc–P": 2.63, "Sc–As": 2.66, "Sc–Sc": 2.76}, "neighbours": {"Sc1": "3 As (2 at 2.66 and 1 at 2.85 Å), 2 P at 3.00 Å and 10 Sc (4 at 3.31, 2 at 3.40 and 4 at 3.43 Å)", "Sc2": "3 P (2 at 2.63 and 1 at 2.87 Å), 2 As at 3.01 Å and 10 Sc (4 at 3.29, 2 at 3.40 and 4 at 3.43 Å)", "Sc3": "8 Sc (2 at 2.76 to 2.86 and 6 at 3.29 to 3.31 Å), 3 P at 2.80 Å and 3 As at 2.82 Å [ScP₃As₃ octahedron, angles 73 to 98°]", "As": "9 Sc at 2.66 to 3.01 Å", "P": "9 Sc at 2.63 to 3.00 Å"}, "lowest_mixture_of_other_formulas": [{"formula": "Sc5As3", "space_group": "Pnma", "share_of_atoms": 0.5, "formation_energy_eV_per_atom": -1.244, "structure_is_from": "the Materials Project"}, {"formula": "Sc3P2", "space_group": "Pnma", "share_of_atoms": 0.417, "formation_energy_eV_per_atom": -1.425, "structure_is_from": "the Materials Project"}, {"formula": "Sc3P", "space_group": "Pnma", "share_of_atoms": 0.083, "formation_energy_eV_per_atom": -0.893, "structure_is_from": "the Materials Project"}], "energy_above_that_mixture_meV_per_atom": 22}, "notes_on_the_results": {"notes": ["Through its 3 As and 2 P, Sc1 shares faces with 4 Sc, edges with 6 Sc, and corners with 16 Sc (Sc–As/P–Sc 79 to 140°). Through its 2 As and 3 P, Sc2 shares faces with 4 Sc, edges with 6 Sc, and corners with 16 Sc (Sc–P/As–Sc 80 to 140°). Through its 3 As and 3 P, Sc3 shares faces with 8 Sc, edges with 3 Sc, and corners with 18 Sc (Sc–P/As–Sc 125 to 143°).", "The magnetic order is undecided, since the lowest states are too close to rank with confidence. DFT often gives a metal weak moments that the real one lacks, so this one's may not be real."]}, "run_times": {"relaxation_and_ground_state": ["The learned potential PET-MAD, first guess at the structure, which DFT may not use (16 atoms): 10 s on 4 vCPUs (AMD EPYC).", "r²SCAN single point, 3 runs (16 atoms): from 13 s (175 k-points, light settings) to 30 s (175 k-points, spin-polarised, light settings) on 4 vCPUs (AMD EPYC), summing to 73 s.", "r²SCAN single point, 21 runs (spin-polarised): from 11 s (16 atoms, 175 k-points, light settings) to 98 s (32 atoms, 144 k-points, light settings) on 16 vCPUs (AMD EPYC), summing to 17 min.", "r²SCAN relaxation, 2 runs (16 atoms, spin-polarised): 30 s (175 k-points, 6 steps) and 46 s (441 k-points, 4 steps) on 16 vCPUs (AMD EPYC).", "r²SCAN single point with band energies (16 atoms, 441 k-points, bands at 121 k-points, spin-polarised): 57 s on 16 vCPUs (AMD EPYC).", "Together these used 5.2 vCPU-hours."]}}